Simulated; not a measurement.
{"formula": "TiSn9O20", "space_group": "C2/m", "property": "point defect", "of": {"defect": "Al on Ti's site"}, "method": {"name": "HSE06 supercell at one k-point, with the atoms held where r²SCAN left them after a search in PBEsol, and corrected for its size", "program": "VASP 6.6.1, with our DFT code for the band gap and the permittivities, and pydefect 0.10.1 for the correction", "known_error": "Only two deep acceptors' levels were checked, which were 0.06 and 0.13 eV deeper than measured; it binds localised holes less deeply than our study in r²SCAN, by up to 2 eV in the widest gaps."}, "notes": ["Charges from +1 to −1 were calculated, in a supercell of 90 atoms whose images lie 10.0 Å apart. There, at one mean-value k-point, away from Γ, VASP relaxed eight defect structures with PBEsol, and then, with r²SCAN, the best at each charge that the defect held. A relaxation stops, often at its first step in the second functional, once it is predicted to gain under 4 meV more in the first or 8 meV in the second, and that gain is counted. One that runs out of steps may have up to 50 meV left. The size correction (after Kumagai and Oba) uses a static permittivity of 12.7 to 17.0 by axis.", "But for a few atoms, the crystal's cell is nearly 5 copies of a smaller one. The smaller cell's bands and phonon branches are folded into this one's zone, so a gap may be direct, or a state or mode lie at Γ, only by that folding.", "Only the nearest neighbours are listed, so longer bonds may be left out.", "In such a compound of Ti, HSE06's gap may be too wide as well as too narrow, and the levels' depths err with it.", "The remaining notes are on the crystal's structure and ground state.", "The gap in r²SCAN is typically 20 to 30% too narrow, by our tests."], "values": {"host_band_gap_eV": 3.27, "stable_charges": [0, -1], "further_charges_may_be_stable": true, "transition_levels": [{"charges": "0/-1", "above_valence_band_eV": 0.64, "below_conduction_band_eV": 2.63}]}, "structure": {"cell": {"a": 14.379, "b": 6.705, "c": 7.425, "beta": 92.48}, "sites": [["Ti", "2a", 0, 0, 0], ["Sn", "2c", 0, 0, 0.5], ["Sn", "4i", 0.1976, 0, 0.1988], ["Sn", "4i", 0.1994, 0, 0.7015], ["Sn", "4i", 0.3992, 0, 0.4013], ["Sn", "4i", 0.4012, 0, 0.9022], ["O", "4g", 0, 0.2987, 0], ["O", "4i", 0.0565, 0, 0.2469], ["O", "4i", 0.1329, 0, 0.9428], ["O", "4i", 0.2599, 0, 0.4554], ["O", "4i", 0.338, 0, 0.1451], ["O", "4i", 0.4618, 0, 0.6567], ["O", "8j", 0.1009, 0.1946, 0.5952], ["O", "8j", 0.1999, 0.3056, 0.1976]], "relaxed_in": "r²SCAN", "starting_structure": "a calculated one from the Materials Project"}, "ground_state": {"method": "r²SCAN", "program": "our DFT code", "energy_above_hull_meV_per_atom": 11, "magnetic_order": "none"}, "notes_on_the_results": {"notes": ["VASP then ran HSE06 on two of the defect's structures and on the perfect cell, with the atoms held. Those are the states that were stable in r²SCAN or might become so, and the hybrid hasn't tested any other charge. The valence-band top is the perfect cell's highest level, moved by r²SCAN's step from its k-point to the true top, and the gap of 3.3 eV is HSE06's by our DFT code. These values leave out spin–orbit coupling, which hardly changes the ground state's gap.", "As the Fermi level rises through the gap, the defect's charge goes from 0 to −1. (0/−1) lies 0.64 eV above the valence-band top and 2.63 eV below the conduction-band bottom. No positive state was found to be stable in the gap (but no starting structure put a second hole into the first one's distortion).", "Counting from the valence-band top, the study from r²SCAN's energies, in the same gap, has (0/−1) at 0.92 eV. That study's energy at a charge of 0 isn't plain r²SCAN's, whose self-interaction tends to spread a carrier. The trapped hole's energy is taken from its orbital, as calculated in the same structure without that carrier.", "At a charge of −1, it has 6 O at 1.94 to 1.98 Å, where Ti had 6 O at 1.97 to 2.00 Å. At a charge of 0, with one unpaired electron and 76% of the atoms' spin on one O, it has 6 O at 1.87 to 2.07 Å, where Ti had 6 O at 1.97 to 2.00 Å.", "With self-interaction taken out, the study in r²SCAN traps a hole 0.92 eV from the valence-band top, at a charge of 0. Methods can differ by half an eV or more on such a carrier, even on one structure."]}, "run_times": {"this_property": ["Our DFT code, r²SCAN single point (30 atoms, 36 k-points): 18 s on 4 vCPUs (Intel Xeon).", "Our DFT code, HSE06 single point (30 atoms, 36 k-points): 89 s on 16 vCPUs (AMD EPYC).", "Our DFT code, r²SCAN single point with band energies (30 atoms, 50 k-points, bands at 4 k-points): 29 s on 4 vCPUs (Intel Xeon Platinum 8488C).", "Our DFT code, r²SCAN DFPT Γ-point phonons, permittivity and Born charges with their ground state (30 atoms, 48 k-points, further k-points of its own for the field's response): 3.4 min on 16 vCPUs (AMD EPYC).", "pydefect, finite-size charge corrections, 16 runs: 2 to 5 s each on 4 vCPUs, summing to 41 s.", "Its runs, timed or not, include those on the perfect crystal, and the semilocal search for the defect's structures."]}}